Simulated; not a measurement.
{"formula": "ScZrSe2", "space_group": "Imm2", "property": "plasma frequency and Fermi velocity", "method": {"name": "r²SCAN", "program": "The DFT code and BoltzTraP2 26.3.1", "known_error": "In our tests on 28 metals, its plasma frequencies missed the measured ones by 13% in the median and were mostly too high, most of all in the magnets Fe and FeSn, at 1.7 and 2.6 times the measured."}, "notes": ["BoltzTraP2 interpolated the bands from 420 irreducible k-points. The sums over the Fermi surface are at 300 K, without spin–orbit coupling. The plasma frequency is Drude's, unscreened. All electrons are taken to have one mean free path λ, which isn't calculated. Correlations that make electrons heavier are left out.", "These are the figures of the magnetic order that is given, and can change much with that order.", "The remaining notes are on the crystal's structure and ground state.", "r²SCAN can give a metal moments that are too large, or that the real one lacks, and can choose the wrong order."], "caution": "The crystal's structure or ground state is in some doubt; see the notes after the results.", "values": {"plasma_frequency_eV": 2.09, "rms_fermi_velocity_1e5_m_per_s": 3.18, "resistivity_times_mean_free_path_1e-16_ohm_m2": 39.5, "lowest_plasma_frequency_eV": 1.4, "highest_plasma_frequency_eV": 2.6, "resistivity_times_mean_free_path_along_best_axis_1e-16_ohm_m2": 25.8, "resistivity_times_mean_free_path_along_worst_axis_1e-16_ohm_m2": 82.1, "spin_polarisation_of_current_percent": 3}, "structure": {"cell": {"a": 3.575, "b": 3.623, "c": 12.573}, "sites": [["Sc", "2a", 0, 0, 0], ["Zr", "2b", 0, 0.5, 0.258], ["Se", "2a", 0, 0, 0.4209], ["Se", "2b", 0, 0.5, 0.6688]], "relaxed_in": "r²SCAN", "starting_structure": "a calculated one from the Alexandria database"}, "ground_state": {"method": "r²SCAN", "program": "dft", "energy_above_hull_meV_per_atom": 80, "magnetic_order": "ferromagnetic", "kind_of_order_is_decided_in_this_method": false}, "notes_on_the_results": {"notes": ["The plasma frequency is 2.60 eV along a, 2.10 along b and 1.40 along c, with a root mean square of 2.09.", "The resistivity times λ is 25.8 × 10⁻¹⁶ Ω m² along a, 39.8 along b and 82.1 along c, with a harmonic mean of 39.5.", "The mean plasma frequency is 1.50 eV for the majority spin and 1.46 eV for the minority spin, which add in squares. In these sums the two spins have 0.21 and 0.13 states per eV and atom, with root-mean-square velocities of 2.92 and 3.55 × 10⁵ m/s. With one relaxation time, the current's spin polarisation is 3%, in favour of the majority spin.", "The remaining notes are on the crystal's structure and ground state.", "The magnetic order is undecided, since the lowest states are too close to rank with confidence."]}, "run_times": {"this_property": ["r²SCAN single point with band energies, 3 runs (4 atoms, 2,688 k-points, spin-polarised): from 19 s (bands at 166 k-points) to 28 s (bands at 320 k-points) on 16 vCPUs, summing to 75 s.", "BoltzTraP2, band interpolation and Boltzmann transport, 2 runs (4 atoms, 4 bands): 5 s (166 irreducible k-points) and 6 s (420 irreducible k-points) on 4 vCPUs (AMD EPYC).", "Together these used 21 vCPU-minutes."]}}